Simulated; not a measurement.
{"formula": "LaNiSb", "space_group": "F-43m", "property": "refractive index and optical absorption", "method": {"name": "r²SCAN by independent particles, moved to HSE06's gap, without excitons, local fields, phonons or spin–orbit coupling", "program": "dft", "known_error": "In our tests on 54 crystals with direct gaps over 1.2 eV, it missed the refractive index measured below the gap by 3% on average, while Abbe numbers were about a quarter too high, and absorption near the edge was often only half the measured."}, "notes": ["If p, d or f levels of Sb form a band edge, spin–orbit coupling mixes them, which can brighten a weak or forbidden transition, though not one that parity forbids. r²SCAN misplaces the f levels of La, so the transitions from or to them are unreliable.", "The onsets share the error of HSE06's gap. In our tests on eight compounds of Cr, Fe, Co or Ni without moments, HSE06's gap was always wider than the measured one, by 0.5 to 2.3 eV, about as much as it lay above plain r²SCAN's."], "caution": "Some of these results are doubtful; see the notes after them.", "values": {"refractive_index_at_long_wavelengths": 4.06, "electronic_permittivity": 16.5, "refractive_index_at_589_nm": 4.32, "abbe_number": null, "onset_of_direct_absorption_at_1_per_μm_eV": 1.46, "onset_above_band_gap_eV": 0.78, "onset_of_direct_absorption_at_10_per_μm_eV": 1.57, "direct_absorption_at_589_nm_per_μm": 52, "efficiency_of_an_ideal_solar_cell_0.5_μm_thick_by_direct_absorption_percent": 10.8}, "structure": {"cell": {"a": 6.603}, "sites": [["La", "4a", 0, 0, 0], ["Ni", "4c", 0.25, 0.25, 0.25], ["Sb", "4b", 0.5, 0.5, 0.5]], "relaxed_in": "r²SCAN", "starting_structure": "a calculated one from the Open Quantum Materials Database"}, "ground_state": {"method": "r²SCAN", "program": "dft", "energy_above_hull_meV_per_atom": 88, "magnetic_order": "none"}, "notes_on_the_results": {"notes": ["Every transition is moved up by 0.37 eV, which makes the least direct gap 1.45 eV, as in HSE06. The band gap in HSE06 is 0.68 eV, and without phonons nothing is absorbed between the two.", "The transition across r²SCAN's least direct gap, at X, is weak: its Kane energy 2|p|²/m is 0.37 eV, as a mean over polarisations. That is summed over the 2 transitions within about 0.03 eV of the lowest. The first transition at that point whose mean Kane energy is 1 eV or more lies 1.58 eV higher.", "Up to 8 eV, the mean ε₂, smoothed by 0.1 eV, has peaks of 22 at 1.8 eV, 14 at 4.1 eV and 17 at 5.0 eV.", "Light of 589 nm lies above the direct gap, so the index there is the real part of a complex one, which we haven't tested and which can change fast with the wavelength. The index doesn't rise from 656 nm to 486, where it is 4.82 and 3.54, so it has no Abbe number.", "Sunlight (AM1.5G) offers 61.1 mA/cm² above the band gap of 0.68 eV, of which a film 500 nm thick on a mirror, with no reflection at its front, absorbs 30.4 by direct transitions. With only the radiative loss of a perfect absorber with that gap, a film's efficiency would be 10.8%. With so indirect a gap a real film also absorbs with a phonon's help, as silicon does, and could be far more efficient.", "Spin–orbit coupling, which is left out, narrows the least direct gap by 0.22 eV, and may move the onsets by as much. A solar cell's efficiency could be far from this one.", "The remaining notes are on the crystal's structure and ground state.", "Another structure of this formula, one from the Materials Project in space group P6_3/mmc, lies 33 meV per atom below the crystal.", "Without spin–orbit coupling, a narrow gap in r²SCAN of a compound of Sb, Te, Hg or Tl can be too wide as well as too narrow."]}, "run_times": {"this_property": ["HSE06 single point with band energies (3 atoms, 6×6×6 k-mesh, bands at 2 k-points): 7 s on 16 vCPUs (AMD EPYC).", "r²SCAN single point with independent-particle optics (3 atoms, 432 k-points, 54 bands, k·p interpolation between the k-points): 22 s on 4 vCPUs (AMD EPYC).", "r²SCAN single point with independent-particle optics (3 atoms, 432 k-points, 1 k-point for the optics, 23 empty bands): 8 s on 4 vCPUs (AMD EPYC).", "Together these used 3.9 vCPU-minutes."]}}